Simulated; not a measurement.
{"material": "amorphous In₆₃Zn₂₂Hf₈Sn₇ oxide", "family": "amorphous oxide semiconductors", "design": {"base": "In", "second": "Hf", "second_percent": 8, "third": "Sn", "third_percent": 7, "fourth": "Zn", "fourth_percent": 22}, "nominal_atomic_percent": {"Hf": 3.25, "In": 25.56, "O": 59.43, "Sn": 2.84, "Zn": 8.92}, "method": "One cell of this glass, which learned potentials quenched from the melt and DFT then relaxed. One cell's values scatter about the glass's. Springs kept the hot anions from pairing. So fast a quench leaves more disorder than a real glass has, and the composition may really crystallise or unmix. VASP then calculated the cells in r²SCAN+rVV10 at one k-point, without spin. A cell counts as relaxed if no force is over 0.15 eV/Å. A learned potential proposes how the ions follow a strain or a field, and directions in which it slides are pinned. That can leave one cell's modulus a fifth too high. The moduli are Voigt's averages, an upper bound. Neighbours are counted within 1.32 times the cation's usual distance to its three nearest anions, and their means are over the cations. The mean bond length averages each kind of bond's median. The formation energy is from the elements' crystals and molecules, whose runs had their own cutoff and k-meshes, with no correction. The electrons' responses are plain r²SCAN's. The spectrum is of independent electrons on a finer mesh, with the empty bands raised by HSE06's shift. Tauc's line is fitted where α is 30,000 to 200,000 per cm, and no gap is given where it ends well below the cells' lowest transitions. The index is at 633 nm, from ε∞ in a finite field, with that spectrum's dispersion.", "check_against_measurements": {"summary": "Against measurements on dense films and bulk glasses of oxides and oxynitrides, this method's mean error, and its root-mean-square error in a change, were: density 1% low and 5% (45 cases); Young's modulus 18% low and 21% (29 cases); index 1% high and 3% (34 cases); dielectric constant κ 3% low and 37% (76 cases); Tauc gap 13% low and 23% (31 cases, and 1 with no value). Over amorphous materials of all sorts, they were 1% high and 2% for 50 bond lengths, and 1% high and 13% for 53 coordination numbers. No formation energy or thermal conductivity was compared.", "properties": {"density": {"bar": "met", "least_change_taken_as_resolved": "12%"}, "Young's modulus": {"bar": "missed, with an error in a change of 21% (23% among films), against a bar of 11% and 64% for predicting no change", "least_change_taken_as_resolved": "26%"}, "refractive index": {"bar": "missed, with an error in a change of 4.1% among films, against a bar of 3.5% and 19% for predicting no change", "least_change_taken_as_resolved": "7%"}, "dielectric constant κ": {"bar": "missed, with an error in a change of 37% (45% among films), against a bar of 15% and 90% for predicting no change", "least_change_taken_as_resolved": "57%"}, "mean bond length": {"bar": "missed, with an error in a change of 2.7% among films, against a bar of 2% and 22% for predicting no change", "least_change_taken_as_resolved": "4%"}, "mean coordination number": {"bar": "missed, with an error in a change of 13% (15% among films), against a bar of 10% and 69% for predicting no change", "least_change_taken_as_resolved": "17%"}}}, "atoms_in_the_cell": {"Hf": 4, "In": 26, "O": 60, "Sn": 2, "Zn": 9}, "density_g_per_cm3": 6.89, "youngs_modulus_gpa": 119.62, "mean_coordination": 5.341, "mean_bond_length_angstrom": 2.113, "formation_energy_ev_per_atom": -1.974, "bulk_modulus_gpa": 112.476, "shear_modulus_gpa": 45.216, "failures": [], "structure_from_the_learned_potential": {"cubic_cell_side_angstrom": 11.006, "positions_angstrom": {"Hf": [[8.783, 5.817, 1.592], [0.143, 2.355, 7.373], [9.735, 2.923, 1.5], [1.932, 5.215, 5.439]], "In": [[8.383, 0.643, 4.602], [0.844, 10.471, 5.534], [7.025, 6.587, 4.55], [5.421, 0.362, 5.998], [3.022, 2.355, 3.464], [5.166, 2.768, 8.907], [5.581, 3.488, 5.089], [4.855, 0.391, 1.37], [6.174, 3.617, 1.654], [8.092, 0.024, 1.233], [1.16, 5.173, 1.888], [2.093, 4.62, 8.969], [10.865, 8.371, 0.611], [0.735, 0.031, 2.266], [8.151, 8.067, 9.677], [3.099, 8.939, 0.355], [9.867, 7.036, 6.3], [6.003, 10.566, 9.389], [6.137, 8.025, 1.692], [10.105, 5.207, 9.528], [0.854, 8.262, 8.551], [8.69, 3.782, 4.634], [2.749, 0.364, 8.669], [1.091, 7.911, 3.605], [9.189, 10.364, 7.488], [2.029, 2.342, 0.067]], "O": [[1.68, 3.908, 6.898], [3.971, 5.499, 8.88], [6.667, 1.491, 9.631], [4.492, 7.433, 0.36], [9.748, 1.163, 8.494], [8.056, 7.394, 2.727], [1.455, 0.885, 7.07], [0.557, 2.072, 1.553], [7.295, 2.312, 5.26], [8.964, 6.729, 8.154], [9.319, 6.928, 10.938], [2.233, 4.431, 0.241], [4.635, 9.521, 2.173], [8.063, 3.964, 0.981], [0.341, 6.434, 5.058], [10.46, 4.648, 0.576], [6.63, 6.536, 9.273], [8.302, 8.136, 5.372], [4.22, 10.547, 10.498], [4.008, 4.83, 5.243], [8.474, 4.104, 8.805], [2.759, 6.731, 6.492], [2.393, 6.292, 3.221], [2.593, 9.35, 8.129], [1.678, 9.227, 1.856], [0.634, 6.157, 8.506], [7.059, 9.452, 0.16], [6.149, 6.726, 6.561], [6.512, 1.474, 1.692], [1.549, 3.845, 3.743], [7.314, 9.375, 8.303], [2.387, 9.141, 4.802], [10.039, 0.512, 5.897], [3.09, 1.326, 1.66], [4.944, 9.34, 5.773], [4.764, 0.651, 7.932], [1.422, 0.961, 4.042], [9.135, 1.516, 0.143], [5.266, 7.266, 3.562], [3.118, 2.497, 9.228], [5.885, 4.0, 7.309], [10.359, 3.222, 5.774], [10.124, 10.257, 1.068], [4.462, 3.795, 2.785], [0.31, 3.371, 9.14], [9.438, 1.935, 3.272], [8.401, 5.408, 5.908], [1.405, 0.442, 10.305], [7.368, 10.682, 6.167], [10.843, 6.903, 2.113], [1.511, 7.948, 10.486], [6.607, 6.036, 1.052], [10.768, 9.577, 3.808], [10.013, 9.34, 9.421], [4.459, 1.714, 4.835], [6.865, 4.62, 3.732], [9.71, 4.562, 2.969], [10.798, 8.943, 6.819], [5.328, 3.874, 10.729], [7.773, 10.304, 3.135]], "Sn": [[7.374, 5.42, 7.707], [5.206, 5.834, 10.46]], "Zn": [[6.71, 8.708, 6.486], [8.979, 8.869, 3.656], [8.392, 2.292, 9.451], [4.438, 5.866, 7.001], [3.258, 8.569, 6.528], [10.498, 0.22, 10.185], [0.187, 2.459, 4.208], [4.205, 5.646, 3.351], [4.188, 8.923, 3.969]]}}, "structure_relaxed_by_dft": {"cubic_cell_side_angstrom": 10.975, "positions_angstrom": {"Hf": [[8.759, 5.807, 1.589], [0.102, 2.259, 7.349], [9.683, 2.901, 1.529], [1.91, 5.218, 5.408]], "In": [[8.465, 0.597, 4.662], [0.915, 10.396, 5.553], [7.01, 6.599, 4.538], [5.597, 0.542, 5.927], [2.991, 2.335, 3.44], [5.183, 2.726, 8.885], [5.468, 3.553, 5.078], [4.874, 0.469, 1.233], [6.144, 3.618, 1.669], [8.054, 10.968, 1.265], [1.15, 5.142, 1.87], [2.093, 4.475, 8.914], [10.81, 8.35, 0.409], [0.715, 0.001, 2.272], [8.042, 8.007, 9.677], [3.076, 8.972, 0.295], [9.86, 7.016, 6.338], [5.975, 10.52, 9.285], [6.096, 8.022, 1.664], [10.047, 5.125, 9.512], [1.402, 7.89, 8.213], [8.598, 3.735, 4.636], [2.797, 0.348, 8.639], [1.082, 7.898, 3.517], [9.244, 10.25, 7.563], [1.969, 2.308, 0.054]], "O": [[1.658, 3.855, 6.816], [3.878, 5.544, 8.877], [6.613, 1.444, 9.759], [4.41, 7.404, 0.378], [9.69, 1.155, 8.493], [8.031, 7.373, 2.718], [1.484, 0.839, 7.083], [0.542, 2.053, 1.585], [7.127, 2.205, 5.208], [8.911, 6.681, 8.154], [9.267, 6.842, 10.867], [2.237, 4.397, 0.238], [4.615, 9.569, 2.053], [8.031, 3.952, 0.968], [0.341, 6.453, 5.04], [10.432, 4.59, 0.591], [6.549, 6.457, 9.261], [8.332, 8.117, 5.366], [4.19, 10.566, 10.386], [3.97, 5.001, 5.269], [8.407, 4.044, 8.769], [2.645, 6.85, 6.621], [2.36, 6.259, 3.227], [2.92, 9.321, 8.038], [1.648, 9.181, 1.786], [0.623, 5.98, 8.453], [6.99, 9.417, 0.189], [6.109, 6.743, 6.528], [6.511, 1.49, 1.784], [1.529, 3.846, 3.773], [7.165, 9.23, 8.276], [2.433, 9.109, 4.724], [10.109, 0.492, 5.97], [3.098, 1.35, 1.623], [5.078, 9.488, 5.577], [4.83, 0.732, 7.851], [1.413, 0.945, 4.037], [9.102, 1.486, 0.189], [5.26, 7.311, 3.535], [3.126, 2.47, 9.209], [5.833, 3.999, 7.287], [10.237, 3.172, 5.795], [10.064, 10.174, 1.145], [4.433, 3.823, 2.828], [0.308, 3.259, 9.134], [9.393, 1.943, 3.325], [8.359, 5.383, 5.896], [1.398, 0.387, 10.277], [7.494, 10.684, 6.284], [10.815, 6.904, 2.009], [1.525, 8.026, 10.273], [6.555, 6.012, 1.071], [10.76, 9.558, 3.851], [9.727, 9.398, 9.516], [4.323, 1.804, 4.935], [6.818, 4.615, 3.752], [9.654, 4.557, 2.985], [10.916, 8.858, 6.925], [5.287, 3.838, 10.708], [7.763, 10.275, 3.191]], "Sn": [[7.329, 5.402, 7.685], [5.12, 5.797, 10.463]], "Zn": [[6.726, 8.736, 6.42], [8.996, 8.824, 3.613], [8.339, 2.252, 9.475], [4.397, 5.941, 7.043], [3.504, 8.623, 6.355], [10.445, 0.211, 10.194], [0.189, 2.453, 4.248], [4.197, 5.707, 3.308], [4.21, 9.04, 3.844]]}}, "run_times": ["melt and quench on the learned potential PET-MAD-S 1.6 (with VASP's single points, to correct its pressure), 6 runs (101 to 104 atoms): 3,202 to 7,918 s each on 16 vCPUs (AMD EPYC).", "r²SCAN+rVV10 relaxation in VASP, 6 runs (101 to 104 atoms): 1,032 to 7,809 s each on 16 vCPUs (AMD EPYC, Intel Xeon).", "r²SCAN response to a field in VASP, 4 runs (101 to 104 atoms): 1,420 to 1,921 s each on 16 vCPUs (AMD EPYC, Intel Xeon).", "r²SCAN+rVV10 force constants in VASP, 4 runs (101 to 104 atoms): 1,718 to 2,421 s each on 16 vCPUs (Intel Xeon).", "r²SCAN+rVV10 elastic constants in VASP, 6 runs (101 to 104 atoms): 1,933 to 3,914 s each on 16 vCPUs (AMD EPYC, Intel Xeon).", "HSE06 levels in VASP, 4 runs (101 to 104 atoms): 246 to 391 s each on 16 vCPUs (AMD EPYC, Intel Xeon).", "r²SCAN optical spectrum in VASP, 4 runs (101 to 104 atoms): 1,439 to 2,869 s each on 16 vCPUs (AMD EPYC, Intel Xeon)."]}